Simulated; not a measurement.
{"formula": "Ag2ZnSnS4", "space_group": "I-4", "property": "point defect", "of": {"defect": "Sr on Ag's site", "site": ["Ag", "2c", 0, 0.5, 0.25]}, "method": {"name": "r²SCAN supercell at one k-point, searched from several starting structures in PBEsol, corrected for its size, and set against HSE06's band edges", "program": "VASP 6.6.1, with our DFT code for the band edges and the permittivity, and pydefect 0.10.1 for the correction"}, "notes": ["Charges from +1 to −1 were calculated, in a supercell of 48 atoms whose images lie 10.7 Å apart. There, at one mean-value k-point, away from Γ, VASP relaxed eleven defect structures with PBEsol, and then, with r²SCAN, the best at each charge that the defect held. A relaxation stops, often at its first step in the second functional, once it is predicted to gain under 4 meV more in the first or 8 meV in the second, and that gain is counted. One that runs out of steps may have up to 50 meV left. The size correction (after Kumagai and Oba) uses a static permittivity of 9.5 to 9.9 by axis. Of two sites it is on the one that is lowest at a charge of +1, by 0.14 eV in PBEsol. Its other charges were started only there, and on another site its levels may differ.", "Only the nearest neighbours are listed, so longer bonds may be left out.", "The remaining notes are on the crystal's structure and ground state.", "r²SCAN puts Cu's and Ag's filled d levels too high, so such a compound's gap is typically 0.6 to 1.1 eV too narrow, and can close."], "caution": "Some of these results are doubtful; see the notes after them.", "structure": {"cell": {"a": 5.818, "c": 10.861}, "sites": [["Ag", "2a", 0, 0, 0], ["Ag", "2c", 0, 0.5, 0.25], ["Zn", "2b", 0, 0, 0.5], ["Sn", "2d", 0, 0.5, 0.75], ["S", "8g", 0.2238, 0.2448, 0.6213]], "relaxed_in": "r²SCAN", "starting_structure": "a calculated one from the Alexandria database"}, "values": {"host_band_gap_eV": 1.63, "stable_charges": [1, 0], "transition_levels": [{"charges": "+1/0", "above_valence_band_eV": 1.61, "below_conduction_band_eV": 0.03, "kind": "shallow donor"}], "formation_energy_with_fermi_level_at_valence_band_top_eV": {"+1": 0.05, "0": 1.66}, "formation_energy_with_fermi_level_in_mid_gap_eV": 0.87, "growth_for_these_energies": {"favours_the_defect": "most", "chemical_potentials_from_elements_at_0_K_eV": {"Sr": -4.48, "Ag": 0.0}, "in_equilibrium_with": ["elemental Ag", "solid ZnS from the Materials Project", "solid SnS from the Materials Project", "solid Sr₂SnS₄ (structure by analogy)"]}}, "ground_state": {"method": "r²SCAN", "program": "our DFT code", "energy_above_hull_meV_per_atom": 0, "magnetic_order": "none"}, "notes_on_the_results": {"notes": ["Aligned by the mean electrostatic potential, HSE06's valence-band top lies 0.48 eV below r²SCAN's, and its conduction-band bottom 0.20 eV above r²SCAN's, whose gap is 0.95 eV with the supercell's settings. These values leave out spin–orbit coupling, which hardly changes the ground state's gap. Unless it is said below, a deep level stays put while those edges move, so its depth changes by that edge's shift.", "The level (+1/0) is shallow: no deeper state of its electron was found by a search that began in PBEsol, and a hydrogen-like model with a calculated band mass of 0.17 free-electron masses binds it by roughly 0.026 eV.", "At a charge of +1, it has 4 S at 2.84 Å, where Ag had 4 S at 2.56 Å.", "At a charge of −1 the extra electrons spread widely from each of the search's usual starting structures that settled in PBEsol, whose conduction band lies too low. So four distorted starting structures were relaxed again at a k-point where that band lies 0.39 eV higher. None gave a settled structure with those electrons localised in the gap. A DX centre isn't ruled out."], "on_the_method": {"known_error": "Twenty donors' levels were 0.15 eV from measured ones on average, but the seven deeper than 0.1 eV were 0.4 off and the worst 1.4; formation energies were 0.5 eV off for Schottky and Frenkel pairs, nearly all in halides, and a like calculation of neutral oxygen vacancies was 0.8 eV off."}}, "run_times": {"this_property": ["Our DFT code, r²SCAN single point (8 atoms, 4×4×4 k-mesh): 9 s on 4 vCPUs (AMD EPYC).", "Our DFT code, HSE06 single point with band energies (8 atoms, 75 k-points, bands at 1 k-point): 49 s on 16 vCPUs (AMD EPYC).", "Our DFT code, r²SCAN single point with band energies (8 atoms, 5×5×5 k-mesh, bands at 4 k-points): 9 s on 4 vCPUs (AMD EPYC).", "Our DFT code, r²SCAN DFPT Γ-point phonons, permittivity and Born charges with their ground state (8 atoms, 128 k-points, 432-point k-mesh for the density and further k-points of its own for the field's response): 92 s on 16 vCPUs (AMD EPYC).", "pydefect, finite-size charge corrections, 14 runs: 2 to 4 s each on 4 vCPUs, summing to 34 s.", "Its runs, timed or not, include those on the perfect crystal, and any on an element, but not those behind its hull of competing phases."]}}